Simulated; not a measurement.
{"formula": "NaHoNiWO6", "space_group": "P2_1", "property": "relaxed structure and formation energy", "method": {"name": "r²SCAN+U (U = 2.4 eV on Ni and 3 eV on W)", "program": "our DFT code", "known_error": "On oxides and halides with a U in our tests, it missed measured formation enthalpies by 0.03 eV per atom and volumes by 1% on average. Its competing phases and elements may have used one too. Put on one zero, their energies agreed within 0.13 meV per atom in nine of ten, but about one magnetic run in fifty ended in another state."}, "notes": ["A learned potential took the relaxation's first steps, and DFT finished it. No distortion of lower symmetry was looked for, except any that an order of spins or orbitals brings, so the crystal may be unstable against one.", "The values with spin–orbit coupling rest on a further run, with no atom moved and the spins started along c. All the others leave it out.", "The hull is built from a list of measured and predicted phases of these elements, in the same method. Most of those were relaxed by a learned potential and then loosely by DFT, which in a few left the potential's cell as it was.", "The energies of the metals with a U, and of O₂, F₂ and Cl₂, each have a shift that is fitted to measured formation enthalpies.", "A label such as O1 counts that element's sites, in the structure's order.", "Our list of phases has no other structure of this formula, so none was compared.", "Ho is calculated as trivalent, with its 4f electrons held in the core, so their moment and levels are left out. Its PAW file is pslibrary's, regenerated with an added f projector that was set by agreement with VASP.", "Holding 4f in the core leaves false steps in formation energy from one lanthanide to the next. In our tests against measurement, and relative to La₂O₃, the sesquioxides in plain r²SCAN are bound too weakly by 0.4 eV for each Pr, 0.25 for Nd and 0.1 for Sm, and too strongly by up to 0.1 for Tb to Er and 0.2 for Tm. Gd's and Lu's, with 4f in the valence, are 0.15 and 0.2 too weak on that scale. The steps are smaller in alloys. The energy above the hull mostly cancels these steps. A frozen 4f shell overstates the lanthanides' contraction. In our r²SCAN tests against measured cells, insulators' volumes were typically 2% too large with Pr or Nd and 1 to 2% too small with Dy to Tm, against 0.5% too large with Y, La or Lu.", "Its gap is called direct or indirect in the zone of the magnetic cell, which is twice as large as the crystal's primitive cell and folds its bands.", "The formation energy isn't corrected for spin–orbit coupling.", "In our tests on oxides of divalent Mn or Ni, the gap in r²SCAN with a U was mostly too narrow, by up to 1.8 eV.", "With spin–orbit coupling a gap in r²SCAN+U is usually too narrow, so it needn't be nearer the real one than the gap without.", "Its values with spin–orbit coupling are our DFT code's without it, plus the changes that VASP finds in r²SCAN+U, since our DFT code can't add it with our PAW files that hold 4f electrons in the core.", "r²SCAN+U can choose the wrong magnetic order, or give one to a crystal that really has none."], "structure": {"cell": {"a": 5.298, "b": 5.492, "c": 7.731, "beta": 90.11}, "sites": [["Na", "2a", 0.2458, 0, 0.0016], ["Ho", "2a", 0.2659, 0.1056, 0.5007], ["Ni", "2a", 0.2498, 0.5445, 0.7497], ["W", "2a", 0.239, 0.5394, 0.2348], ["O", "2a", 0.0565, 0.2185, 0.779], ["O", "2a", 0.0762, 0.238, 0.2167], ["O", "2a", 0.1423, 0.5039, 0.4955], ["O", "2a", 0.3293, 0.5696, 0.0095], ["O", "2a", 0.4385, 0.8193, 0.3155], ["O", "2a", 0.4649, 0.845, 0.6854]], "relaxed_in": "r²SCAN+U (U = 2.4 eV on Ni and 3 eV on W)", "before_relaxation": {"source": "a calculated one from the Open Quantum Materials Database", "space_group": "P2_1", "cell": {"a": 5.297, "b": 5.481, "c": 7.717, "beta": 90.29}, "sites": [["Na", "2a", 0.2476, 0, 0.0021], ["Ho", "2a", 0.266, 0.1061, 0.501], ["Ni", "2a", 0.2513, 0.5454, 0.7493], ["W", "2a", 0.2375, 0.5399, 0.234], ["O", "2a", 0.0602, 0.2213, 0.7808], ["O", "2a", 0.0735, 0.2357, 0.2156], ["O", "2a", 0.1423, 0.5058, 0.4966], ["O", "2a", 0.3279, 0.5689, 0.0064], ["O", "2a", 0.4387, 0.8235, 0.3142], ["O", "2a", 0.4635, 0.8444, 0.6859]]}}, "values": {"formation_energy_eV_per_atom": -2.552, "energy_above_hull_meV_per_atom": 8, "band_gap_eV": 3.46, "gap_is_direct": false, "least_direct_gap_eV": 3.49, "density_g_per_cm3": 7.77, "volume_Å3_per_atom": 11.25, "magnetic_order_without_4f_moments": "antiferromagnetic", "kind_of_order_is_decided_in_this_method": true, "net_moment_without_4f_moments_μB_per_formula_unit": 0.0, "band_gap_with_spin_orbit_eV": 3.32, "dimensions_of_bonding": 3, "is_polar": true, "nearest_neighbours_Å": {"W–O": 1.81, "Ni–O": 2.05, "Ho–O": 2.23, "Na–O": 2.28}, "neighbours": {"Na": "8 O (4 at 2.28 to 2.41 and 4 at 2.80 to 2.84 Å) [2 more O at 3.07 to 3.16 Å]", "Ho": "8 O at 2.23 to 2.52 Å [1 more O at 3.18 Å]", "Ni": "6 O at 2.05 to 2.12 Å [NiO₆ octahedron, angles 83 to 96°]", "W": "6 O at 1.81 to 2.09 Å [WO₆ octahedron, uneven bonds, angles 81 to 98°]", "O1 and O2": "1 W at 1.85 to 1.87 Å, 1 Ni at 2.05 to 2.08 Å, 2 Na (1 at 2.30 to 2.32 and 1 at 2.80 Å) and 1 Ho at 2.50 to 2.52 Å", "O3": "1 Ni at 2.06 Å, 1 W at 2.09 Å and 2 Ho at 2.23 and 2.28 Å", "O4": "1 W at 1.81 Å, 1 Ni at 2.06 Å and 2 Na at 2.28 and 2.41 Å", "O5 and O6": "1 W at 1.97 to 1.99 Å, 1 Ni at 2.07 to 2.12 Å, 2 Ho at 2.28 to 2.42 Å and 1 Na at 2.81 to 2.84 Å"}, "shortest_distances_of_other_pairs_Å": {"Ho–Ni": 3.09, "Na–W": 3.11, "Ho–W": 3.15, "Na–Ni": 3.17, "Ho–Ho": 3.7, "Ni–W": 3.75, "Na–Na": 3.79, "Na–Ho": 3.9}, "lowest_mixture_of_other_formulas": [{"formula": "Ho2WO6", "space_group": "P2/c", "share_of_atoms": 0.45, "formation_energy_eV_per_atom": -3.364, "structure_is_from": "the Materials Project"}, {"formula": "Na2WO4", "space_group": "Fd-3m", "share_of_atoms": 0.35, "formation_energy_eV_per_atom": -2.284, "structure_is_from": "the Materials Project"}, {"formula": "NiO", "space_group": "Fm-3m", "share_of_atoms": 0.2, "formation_energy_eV_per_atom": -1.234, "structure_is_from": "the Materials Project"}], "energy_above_that_mixture_meV_per_atom": 8}, "measured": ["Measured: volume 11.34 Å³/atom (300 K, diffraction)."], "notes_on_the_results": {"notes": ["Through its 8 O, Na shares faces with 1 Ni and 1 W, edges with 2 Na, 2 Ho, 2 Ni and 2 W, and corners with 2 Na, 4 Ho, 1 Ni and 1 W. Through its 8 O, Ho shares faces with 1 Ni and 1 W, edges with 2 Na, 2 Ho, 2 Ni and 2 W, and corners with 4 Na, 2 Ho, 1 Ni and 1 W. Through its 6 O, Ni shares faces with 1 Na and 1 Ho, edges with 2 Na and 2 Ho, and corners with 1 Na, 1 Ho and 6 W. Through its 6 O, W shares faces with 1 Na and 1 Ho, edges with 2 Na and 2 Ho, and corners with 1 Na, 1 Ho and 6 Ni.", "The formation energy is relative to bcc Na, hcp Ho (taken without spin, though weak 5d moments would lower that metal by about 20 meV per atom in r²SCAN with 4f frozen), Ni's fitted energy, W's fitted energy and O₂'s fitted energy.", "Occupations of the d shells' natural orbitals, out of 1 for each spin, with U = 2.4 eV on Ni and 3 eV on W: Ni, majority 1.00 × 3, 0.99 × 2 and minority 0.99 × 3, 0.14, 0.13; W, 0.40 × 2, 0.35, 0.34, 0.33 in both spins.", "In VASP's r²SCAN+U, the gap with spin–orbit coupling is 3.43 eV, against 3.58 eV without it. Its band edges weren't searched for again with spin–orbit coupling, so its gap with that may be too wide."]}, "run_times": {"relaxation_and_ground_state": ["The learned potential PET-OMat, first guess at the structure, which DFT may not use (20 atoms): 16 s on 4 vCPUs (AMD EPYC).", "Our DFT code, r²SCAN+U single point, 6 runs (20 atoms): from 9 s (36 k-points, light settings) to 36 s (36 k-points, spin-polarised) on 4 vCPUs (AMD EPYC), summing to 2.0 min.", "Our DFT code, r²SCAN+U single point, 12 runs (spin-polarised): from 11 s (20 atoms, 36 k-points, light settings) to 63 s (40 atoms, 96 k-points) on 16 vCPUs (AMD EPYC), summing to 5.4 min.", "Our DFT code, r²SCAN+U relaxation (20 atoms, 36 k-points, spin-polarised, 7 steps): 28 s on 16 vCPUs (AMD EPYC).", "Our DFT code, r²SCAN+U single point with band energies, 3 runs (40 atoms, 96 k-points, spin-polarised): from 67 s (bands at 9 k-points) to 2.3 min (bands at 72 k-points) on 16 vCPUs (AMD EPYC), summing to 4.8 min."]}}